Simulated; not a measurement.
{"formula": "Ba2NiPuO6", "space_group": "Fm-3m", "property": "orbital make-up of the electronic states", "method": {"name": "r²SCAN+U (U = 2.4 eV on Ni and 1 eV on Pu), with Löwdin's projections of the states", "program": "dft", "known_error": "We haven't tested it with a U on an f shell, and without a U another choice of orbitals often changes a share by 10 to 60% of itself, and typically moves a centre by 0.1 eV, or by 0.3 for an early metal's d and 0.7 for a metal's p."}, "notes": ["The DFT code projects the states on free atoms' orbitals, made orthogonal by Löwdin's method, and our own script averages over energy, so counts and shares are approximate.", "A shell's centre is the mean energy of the middle 80% of its filled states, over all its element's atoms, and its marks are the means around their 10% and 90% points. Its count includes its share of the bonds, so a formally empty shell has one too.", "What a shell has below the lowest energy that is counted, as in the 2s bands of N, O and F, is left out, so its count can be short.", "Energies are from the valence-band top, and states are counted down to −12 eV, or −17 for Ba 5p. A shell may have gaps between its marks, so its centre is a mean and needn't be a level. Weight in a distant band can pull a mark far out, and the centre too.", "The U lowers the filled states of the shell that it acts on and raises the empty ones, so these figures depend on its size.", "In reality the 5f states of Pu are much changed by spin–orbit coupling and by correlation, which are left out, so their figures are only a rough guide.", "The shares of the highest filled and the lowest empty state are means over any states that are degenerate with them. Those within 0.3 eV can differ, since a flatter band nearby can outweigh that state.", "The rest of the states lies in shells that aren't named, such as most elements' outer s, or in no orbital, as between the atoms. Most metals' empty p shells aren't projected on, so their neighbours' counts and shares take in part of that weight.", "The empty d shell of Ba is projected on for the shares, and not for the counts.", "The d shells of Ba and Pu are wide enough to take in part of the neighbours' states, so their weight in the filled states can be too high.", "These states are calculated without spin–orbit coupling, which would split Ba 5p.", "The remaining notes are on the crystal's structure and ground state.", "In our tests on oxides, the gap in r²SCAN with a U missed measured ones by 0.5 eV on average, and was about as often too wide as too narrow.", "r²SCAN+U can choose the wrong magnetic order, or give one to a crystal that really has none."], "caution": "The crystal's structure or ground state is in some doubt; see the notes after the results.", "values": {"filled_shells": {"Ba 5p": {"electrons_per_atom": 5.9, "centre_eV": -11.37, "lower_mark_eV": -11.6, "upper_mark_eV": -10.2}, "Ni 3d": {"electrons_per_atom": 8.2, "centre_eV": -3.25, "lower_mark_eV": -5.4, "upper_mark_eV": -1.4}, "Pu 6d": {"electrons_per_atom": 1.8, "centre_eV": -3.86, "lower_mark_eV": -8.8, "upper_mark_eV": -2.6}, "Pu 5f": {"electrons_per_atom": 4.8, "centre_eV": -2.27, "lower_mark_eV": -3.7, "upper_mark_eV": -0.5}, "O 2p": {"electrons_per_atom": 4.9, "centre_eV": -2.71, "lower_mark_eV": -4.6, "upper_mark_eV": -1.2}}, "shares_within_0.3_eV_of_the_valence_band_top_percent": {"Pu 5f": 53, "O 2p": 41, "Ba 5d": 3, "Ni 3d": 1, "the rest": 2}, "shares_within_0.3_eV_of_the_conduction_band_bottom_percent": {"Pu 5f": 73, "O 2p": 20, "Ba 5d": 2, "Ni 3d": 1, "the rest": 5}, "shares_of_the_highest_filled_state_percent": {"O 2p": 51, "Pu 5f": 47, "the rest": 2}, "shares_of_the_lowest_empty_state_percent": {"Pu 5f": 66, "O 2p": 21, "Ni 3d": 1, "the rest": 12}, "other_spins_edge_below_the_valence_band_top_eV": 1.01, "other_spins_edge_above_the_conduction_band_bottom_eV": 1.04, "top_and_bottom_have_opposite_spins": false}, "structure": {"cell": {"a": 8.292}, "sites": [["Ba", "8c", 0.25, 0.25, 0.25], ["Ni", "4a", 0, 0, 0], ["Pu", "4b", 0.5, 0.5, 0.5], ["O", "24e", 0.2502, 0, 0]], "relaxed_in": "r²SCAN+U (U = 2.4 eV on Ni and 1 eV on Pu)", "starting_structure": "a calculated one from the Alexandria database"}, "ground_state": {"method": "r²SCAN+U", "program": "dft", "energy_above_hull_meV_per_atom": 0, "magnetic_order": "ferromagnetic"}, "notes_on_the_results": {"notes": ["The highest energy at which Ba 5p holds most of the states is −11.08 eV, and the next band begins 5.20 eV above that.", "The remaining notes are on the crystal's structure and ground state.", "The ground state's moments on plutonium are the spins alone, without the orbital moments that spin–orbit coupling brings. The real moments on plutonium, and their order, may be quite different, or they may vanish.", "An order of the f orbitals strains the crystal by up to 0.5%, which is averaged out in the structure that is given.", "The electrons with a U may settle in several states, and this is the lowest that a search found in this cell."]}, "run_times": {"this_property": ["r²SCAN+U single point with density of states, 2 runs (10 atoms, 6×6×6 k-mesh, 12×12×12 k-mesh for the density of states, spin-polarised): 18 to 39 s each on 16 vCPUs.", "Of these, the runs added for the analysis of the shells (methods run: r²SCAN+U) used 4.8 vCPU-minutes.", "Of these, the runs added for the analysis of the band edges (methods run: r²SCAN+U) used 10 vCPU-minutes.", "A calculation may also rest on runs that weren't added for it."]}}